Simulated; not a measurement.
{"step": "AlH3Cl* + WOCl3* → WHOCl3* + AlH2Cl*", "face": "W(110)", "about": "Part of a network of reactions for the thermal atomic layer deposition of W on itself. The slab was cut from the crystal at rev-vdW-DF2's lattice (a = 3.172 Å), and is 6.7 Å thick, with its lowest 50% of atoms held. In rev-vdW-DF2's tests of this slab with Cl, CO and an adatom, a finer k-mesh than the energies' moved an energy of adsorption by up to 0.04 eV (2.1%), a wider cell (where the site was the same) by 0.010 eV (0.5%), and more held layers by 0.02 eV (0.8%), where the percentages are of those energies' mean size.", "method": "Plane-wave PAW DFT in our DFT code. rev-vdW-DF2 made the structures and vibrations, from starts that learned potentials proposed, and r²SCAN+rVV10, optB88-vdW and RPBE are single points on those structures. optB88-vdW is close kin to rev-vdW-DF2, so their agreement shows little, and RPBE has no dispersion, so it binds large fragments too weakly. A star marks what is adsorbed. Each fragment is alone in its cell on a clean face, where a film that grows is crowded and rough. Energies are electronic, with no zero-point energy unless they say so. The slab is W64, with its lowest 32 atoms held, in a cell of 1.14 nm² by 25 Å, with a dipole correction. Its k-mesh is 3×3 for structures and 3×3 for energies, which are extrapolated from a Gaussian smearing of 0.2 eV. Each energy had a search for lower electronic states. rev-vdW-DF2's also tested for a magnet, and the other methods have spin only where it found one. Reactants and products are each at their lowest found, and apart, from runs that aren't among those timed here.", "search": "The learned potential PET-MAD began 36 scans and 80 guesses with the bonds half made, and refined the lowest.", "known_errors": ["Against 9 binding energies of H, O and small molecules on Ru, Rh and Ir, derived from measurements, the mean absolute error was 0.33 eV (29% of the mean size) in rev-vdW-DF2, 0.49 (43%) in r²SCAN+rVV10, 0.33 (29%) in optB88-vdW and 0.29 (25%) in RPBE. In rev-vdW-DF2, all of them were too strong. RPBE's error is mostly that of NH₃ and two alkanes, which it binds too weakly or not at all. In rev-vdW-DF2, 7 differences between them of over 0.2 eV (0.61 on average) were 25% off, and 100% had the right sign. So rev-vdW-DF2 missed our pass mark (0.2 eV and 25%, with differences under 50% off and 85% right in sign). Trends between faces are barely tested. No measured case had a halogen, a precursor or a large ligand, or was on Mo or a compound.", "In all 26 whole reactions that were checked against tabulated enthalpies (of metal halides, carbonyls and RuO₄), all four methods put the way from the gaseous precursor to the film too far uphill, by a mean 1.6 to 1.9 eV a molecule (47% to 57% of the mean size). Their spread doesn't show this error, and how it's shared among the steps is unknown.", "A random 162 steps were searched again on PET-MAD alone, about three times as hard and from another seed. In rev-vdW-DF2 its top was over 0.1 eV lower (about 14% of a typical barrier) in 24, and that much higher in 11. Only 10 of the lower ones were converged saddles that lead to the products, and those were at most 0.5 eV lower.", "As a test of the program alone, VASP made r²SCAN+rVV10 single points on the same structures for 1099 steps of smaller fragments without spin. Its barriers differed from our DFT code's by a mean 0.004 eV (0.6% of their mean size), and by at most 0.03."], "outcome": "Its barrier is unknown, which doesn't show that the step is slow. The search with the potential found no path from these reactants to these products.", "reaction_energy_eV": {"rev-vdW-DF2": 0.5, "r²SCAN+rVV10": 0.46, "optB88-vdW": 0.55, "RPBE": 0.66, "range": "0.20 eV, 37% of their mean size (0.09 eV without RPBE)", "signs": "agree"}, "run_times": ["a search for a fragment's poses with the learned potential PET-MAD (69 atoms): 126 s on 16 vCPUs (AMD EPYC).", "a search for a step's saddles with the learned potential PET-MAD (74 atoms): 1,448 s on 16 vCPUs (AMD EPYC)."]}